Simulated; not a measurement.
{"material": "amorphous Zn₅₀Ge₂₆In₁₃Sn₁₁ oxide", "nominal_atomic_percent": {"Ge": 10.68, "In": 5.34, "O": 58.93, "Sn": 4.52, "Zn": 20.53}, "how_its_cells_were_made": "The learned potential PET-MAD-S 1.6 cooled 6 melts of about 100 atoms (starting temperature 3300 to 3700 K) at 72 to 82 K/ps, with its pressure corrected to DFT's, to 45% of their starting temperature, and then to 300 K in a few ps. VASP, in r²SCAN+rVV10 without spin, then relaxed each glass's atoms and volume at 0 K. Springs kept the hot anions from pairing. So fast a quench leaves more disorder than a real glass has, and the composition may really crystallise or unmix.", "cell": "Number 4 of 6. One cell's values scatter about the glass's.", "atoms_in_the_cell": {"Ge": 11, "In": 6, "O": 60, "Sn": 4, "Zn": 21}, "structure": {"method": "A learned potential's quench, last relaxed in r²SCAN+rVV10 by our DFT code.", "cubic_cell_side_angstrom": 10.869, "positions_angstrom": {"Ge": [[0.39, 8.77, 0.82], [5.62, 8.73, 1.76], [2.87, 10.28, 5.23], [6.64, 1.49, 9.65], [0.23, 1.98, 4.77], [10.81, 5.84, 0.73], [5.87, 1.6, 6.54], [8.24, 3.7, 5.18], [4.0, 6.15, 4.82], [9.81, 10.36, 7.26], [1.53, 4.36, 9.26]], "In": [[5.18, 4.1, 3.1], [2.78, 2.91, 5.61], [4.95, 6.55, 8.2], [9.3, 10.47, 10.25], [1.69, 7.61, 6.49], [2.3, 9.8, 8.62]], "O": [[9.58, 6.52, 7.93], [0.76, 3.28, 6.1], [4.6, 2.05, 3.35], [9.78, 0.73, 8.54], [9.51, 2.82, 4.32], [1.58, 7.45, 1.0], [2.38, 1.27, 0.87], [10.12, 7.33, 0.05], [6.73, 5.74, 7.67], [0.26, 3.12, 9.27], [10.57, 0.92, 6.12], [4.31, 2.3, 6.92], [4.14, 7.88, 1.7], [3.95, 9.54, 10.04], [10.65, 0.75, 3.45], [1.92, 7.75, 8.57], [4.24, 6.31, 10.04], [9.59, 9.44, 1.24], [5.45, 6.18, 3.89], [6.0, 4.58, 1.2], [10.39, 1.23, 0.36], [1.31, 5.08, 10.83], [0.1, 5.63, 2.47], [7.73, 2.86, 9.51], [2.22, 0.96, 8.67], [8.22, 6.41, 2.57], [1.7, 9.0, 4.83], [3.97, 4.39, 4.94], [7.23, 3.95, 3.67], [6.72, 8.26, 0.49], [9.13, 3.67, 6.97], [9.37, 4.81, 0.35], [0.43, 9.38, 7.21], [3.57, 9.74, 6.75], [1.2, 9.64, 2.2], [7.08, 8.07, 5.74], [0.64, 9.68, 10.19], [3.81, 6.89, 6.4], [7.54, 0.37, 3.55], [3.17, 3.81, 9.45], [2.16, 0.98, 5.14], [8.29, 2.64, 1.43], [1.49, 2.97, 3.67], [5.28, 10.51, 1.54], [5.72, 0.18, 5.51], [6.39, 8.91, 3.33], [6.87, 2.96, 6.09], [7.24, 0.02, 10.38], [1.29, 5.26, 7.79], [8.38, 10.39, 6.25], [2.63, 6.58, 3.85], [9.55, 8.52, 4.01], [6.03, 8.38, 8.21], [8.74, 5.45, 5.21], [3.36, 4.24, 1.95], [0.41, 6.39, 5.4], [6.35, 0.83, 8.01], [5.02, 1.79, 10.25], [9.05, 9.1, 8.56], [3.88, 10.01, 3.83]], "Sn": [[10.43, 5.21, 6.72], [7.93, 9.5, 4.57], [5.51, 0.29, 3.43], [7.89, 4.56, 1.76]], "Zn": [[0.14, 9.73, 3.91], [0.76, 0.66, 1.77], [9.98, 6.58, 3.88], [3.93, 0.29, 0.27], [3.21, 7.73, 10.76], [7.88, 7.54, 7.63], [1.06, 1.39, 10.08], [10.52, 2.26, 7.58], [9.45, 2.87, 10.68], [3.74, 2.1, 8.8], [4.19, 4.72, 0.22], [10.69, 7.9, 8.8], [2.87, 2.38, 2.33], [2.61, 8.3, 2.83], [7.21, 6.56, 4.46], [1.84, 4.96, 2.98], [5.55, 9.31, 6.61], [8.45, 7.85, 1.26], [7.58, 4.18, 8.15], [8.88, 1.55, 2.82], [6.01, 9.37, 9.83]]}}, "density": {"method": "The volume that VASP's r²SCAN+rVV10 gave after the learned potential's quench.", "known_error": "It was 4% from the measured density (root mean square) in 45 oxide glasses and dense films.", "g_per_cm3": 5.55}, "thermal_conductivity": {"method": "Calculated by the harmonic theory of Allen and Feldman, in r²SCAN+rVV10 without spin, by our plane-wave PAW DFT code. That relaxed the cell's atoms again at its volume, to 0.003 eV/Å, and found its force constants by perturbation theory, at 500 eV and Γ. They were interpolated to 4×4×4 wavevectors, with the long-ranged forces of the Born charges. A mode's diffusivity sums its couplings to the others by the heat flux, and we gave that sum's delta function a Gaussian's standard deviation of 0.97 meV, which is four spacings of the lower half of the modes. The modes have Bose–Einstein statistics, and the structure is frozen at every temperature. Anharmonicity, the long free paths of sound waves, any electrons' heat and a film's interfaces are left out.", "known_error": "It usually reads low, and it failed its check on films. For about 55 bulk oxide glasses at room temperature, it gave a median 0.8 of the measured value, and 0.65 to 1.1 for eight in ten. About a quarter of those were measured as diffusivities, which we multiplied by our own heat capacities. For 19 oxide and nitride films the median was 0.8 too, but that range was 0.5 to 1.6, and it predicted the changes between one laboratory's films no better than assuming none. In–Zn and In–Ga–Zn oxides read 0.45 to 0.75, and no oxide of Hf or Zr could be checked. Other temperatures are nearly unchecked, and the cold values can be much lower still, as Si₃N₄'s was at 100 K.", "at_300_k_w_per_m_k": 0.732, "along_x_y_and_z_at_300_k_w_per_m_k": [0.774, 0.74, 0.682], "by_temperature_w_per_m_k": {"100 K": 0.444, "150 K": 0.565, "200 K": 0.643, "250 K": 0.696, "300 K": 0.732, "400 K": 0.776, "500 K": 0.8, "600 K": 0.815}}, "dielectric_response": {"method": "Perturbation theory in r²SCAN+rVV10 by our DFT code, on a shifted 2×2×2 mesh, with the ions' part from the harmonic modes at Γ. One soft mode can dominate that part in a cell.", "known_error": "These weren't themselves checked against measurements. In 356 oxide cells both constants were a median 2% above those of a method in VASP, whose static constant erred by about 25% against measured oxides. That one was 1.6 to 1.8 times too high for five of nine films with much La or Zr, and only 0.4 to 0.6 of the four highest measured constants, those of Nb₂O₅, SrTa₂O₆, LaLuO₃ and a bismuth borate.", "electronic_dielectric_constant": 3.86, "static_dielectric_constant": 15.2, "mean_born_charges_e": {"Ge": 3.46, "In": 3.18, "O": -1.97, "Sn": 3.81, "Zn": 2.19}}, "run_times": ["r²SCAN+rVV10 relaxation, perturbation theory with a field and Allen–Feldman sums in our DFT code (102 atoms): 583 s on 16 vCPUs (AMD EPYC)."]}